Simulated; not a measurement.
{"formula": "V4Rh5", "space_group": "I4/mmm", "property": "electric field gradients and quadrupole couplings", "method": {"name": "r²SCAN", "program": "dft", "known_error": "In our tests on 74 crystals, none a known magnet or with a U, 83 quadrupole couplings lay typically 10% from the measured ones, but small ones can be far off, and in four salts with nearly degenerate d orbitals Fe's Mössbauer splittings were mostly 1.6 to 3 times too large."}, "notes": ["The gradients are for atoms at rest. Vzz is the tensor's principal value of largest size. A coupling is the size of eQVzz/h, for the isotope's tabulated quadrupole moment Q (Stone, IAEA, INDC(NDS)-0833, 2021). A site's number counts its element's sites in the structure's order.", "The remaining notes are on the crystal's structure and ground state.", "r²SCAN can give a metal moments that are too large, or that the real one lacks, and can choose the wrong order."], "caution": "Some of these results are doubtful; see the notes after them.", "structure": {"cell": {"a": 8.038, "c": 3.798}, "sites": [["V", "8i", 0.3209, 0, 0], ["Rh", "2a", 0, 0, 0], ["Rh", "8h", 0.3323, 0.3323, 0]], "relaxed_in": "r²SCAN", "starting_structure": "a calculated one from the Alexandria database"}, "values": {"sites": {"V": {"Vzz_1e21_V_per_m2": -1.45, "asymmetry": 0.8, "isotope": "51V", "quadrupole_coupling_size_MHz": 1.82, "highest_NQR_line_MHz": 0.364}, "Rh1": {"Vzz_1e21_V_per_m2": -3.84, "asymmetry": 0.0}, "Rh2": {"Vzz_1e21_V_per_m2": -2.7, "asymmetry": 0.98}}}, "ground_state": {"method": "r²SCAN", "program": "dft", "energy_above_hull_meV_per_atom": 77, "magnetic_order": "antiferromagnetic", "kind_of_order_is_decided_in_this_method": false}, "notes_on_the_results": {"notes": ["By Löwdin's projections, V's d orbitals hold 3.82 electrons, and dxy + dx²−y² − (dxz + dyz)/2 − dz² is +0.01, with z along the axis of Vzz. These counts move charge from anions to cations, so they compare only between sites with like neighbours, and to about 0.03 electron. A positive imbalance makes Vzz more positive, but uneven p orbitals, which aren't counted, often outweigh it.", "At Rh1 and Rh2, a coarser mesh of k-points may change the gradient by up to a quarter, or by 0.04 × 10²¹ V/m² where it is small.", "The gradients are those of the magnetic state, whose order, uneven filling of the orbitals or slight distortion can give a site a gradient or an asymmetry that the structure's symmetry forbids. Where it makes a site's atoms differ, the largest is given. Vzz runs from −1.45 to +1.24 at V. An NQR line leaves out the hyperfine field of that order, which would split it.", "Where the asymmetry is near 1, Vzz's sign and axis say little.", "The remaining notes are on the crystal's structure and ground state.", "The magnetic order is undecided, since the lowest states are too close to rank with confidence.", "In its magnetic order, a distortion strains the crystal by up to 1.8% and shifts atoms by up to 0.06 Å, which is averaged out in the structure that is given."]}, "run_times": {"this_property": ["r²SCAN single point with electric field gradients, 2 runs (18 atoms, spin-polarised): 88 s (768 k-points) and 2.4 min (360 k-points) on 16 vCPUs.", "r²SCAN single point (18 atoms, 768 k-points, spin-polarised): 5.3 min on 16 vCPUs (Intel Xeon).", "Together these used 2.4 vCPU-hours."]}}